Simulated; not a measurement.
{"title": "A matched pair for the selective deposition of Mo: MoOCl₄, with no inhibitor, on oxidised TiN and on SiO₂", "precursor": "MoOCl₄ [tetrachlorooxomolybdenum]", "co-reactant": "H₂ [hydrogen]", "series": ["Selective deposition: MoOCl₄ [tetrachlorooxomolybdenum], with no inhibitor, on two surfaces. The first is each member in turn, and the second is amorphous SiO₂ with 4.1 OH per nm²", "Selective deposition: each precursor, with no inhibitor, on two surfaces. The first is TiN(111), with a full layer of O in the places of the next N, and H on one O in three, and the second is amorphous SiO₂ with 4.1 OH per nm²"], "method": "Plane-wave PAW DFT, on periodic slabs. Learned potentials quenched any glass and proposed the poses and paths, and r²SCAN+rVV10 refined the lowest, so it gives the structures, bond lengths and charges. The other functionals' energies are single points on those structures, with hybrids only where the slab has a gap. A lower pose or path may exist, and only a few sorts of first reaction were searched.", "known_errors": "Such calculations failed our test of whether they predict a measured selectivity. A kinetic rule, which we fixed beforehand, turned their energies into a call of growth on one surface, on the other, or with no selectivity. It was right for 22 of 50 published cases (44%), where always saying “no selectivity” is right for 25. Of the 25 selective cases it got 6 and had 3 backwards, and it called 9 of the other 25 selective. Where all the functionals agreed it was right for 19 of 38. On 24 further cases it got 11, as does that same guess. This tests the slabs, the energies and that rule together, and says nothing of any one energy's accuracy. The simpler comparisons of rates that are given here weren't tested themselves, and neither they nor the methods' agreement should be read as a forecast of whether or where a film grows. Each surface is one small, ideal patch, which is taken to stay as it is. A rate is that of the most reactive site that was found, however scarce, so a face with few such sites can seem as reactive as one with many. Steps, grain boundaries, dirt, later reactions, the precursor's decomposition in the gas and the growth of nuclei are left out, so a ratio of first steps' rates isn't a film's selectivity. This method's transition states missed our check against measurements: r²SCAN+rVV10 put 18 of 19, mostly of small molecules on silicon and metals, lower against the gas than experiments do, and was off by 0.38 eV on average (76% of their mean size, or 3.7 decades in a rate at 250 °C), and rev-vdW-DF2 by 0.30 eV (59%). A second check judged r²SCAN+rVV10's mean errors by pass marks that we fixed beforehand. Its measurements are mostly of small molecules, and its desorptions mostly of weakly bound ones, near 200 K. The 55 free-energy barriers to desorption from metals were 22% off, mostly too high, which passes, but is no better than guessing one value for all (rev-vdW-DF2 was 30% off, mostly too low, and misses). Without Au and Ag r²SCAN+rVV10's error is 32%, which would miss. The 31 on bare oxides and graphite were 18% off, which passes (rev-vdW-DF2 was 29% off, and misses). The 20 prefactors of desorption were 1.5 decades off, mostly too high, which only just passes, but is no better than guessing one value for all. The 16 free-energy barriers to a first reaction on metals were 26% off, mostly too low, which misses (rev-vdW-DF2 was 26% off, mostly too low, and misses). The 14 free-energy barriers to a layer's decomposition on metals were 51% off, mostly too high, which misses, and is no better than guessing one value for all (rev-vdW-DF2 was 50% off, and misses). The worst was four times too high, in a perfect layer that left its fragments no free site, and 3 more layers gave no value. The 10 chances that a precursor reacts at a collision were 4.2 decades off, too high in 8, which misses, and is no better than guessing one value for all (rev-vdW-DF2 was 4.0 decades off, too high in 8, and misses). About half of those references are our estimates from the dose that saturates a face, whereas the calculation is for its best site. The 12 chances that H₂ or CH₄ reacts at a collision with a metal were 1.6 decades off, too high in 12, which passes (rev-vdW-DF2 was 1.0 decades off, too high in 10, and passes). The 43 full layers' densities were 27% off, which misses. On metals the outcome was right for 42 of 43 molecules that react on heating, and 18 of 27 that leave whole, which misses. Another 5 of its slowest cases hadn't ended. No rate was checked for a precursor of Mo, Ru or Hf, on a native oxide, or for any precursor on a layer. Our oxidised TiN ends in a closed, ordered layer, in which each O is bonded to three Ti, with no terminal OH or open Ti. In r²SCAN+rVV10 at 250 °C, eight inhibitors reacted 3 to 26 decades more slowly on it than on our amorphous TiO₂, so a real, disordered oxide on TiN may be far more reactive. The SiO₂ slab isn't in its lowest form. The values here count from the slab as it was prepared, unless they say otherwise.", "definitions": "Energies are electronic ones, in eV, with no zero-point term. A binding energy, a top and a reaction energy count from the surface and the molecule apart, and are negative where they lie lower. A reaction's top is its highest saddle, or what stands in for one, and its products may lie higher still. Its barrier is that top above the whole molecule's bound state, as it's given. No barrier was searched between that state and the gas or a path's start, so the desorption barrier is taken as the binding's size. A reaction's values are those of the site where its path was followed, and its product may lie lower at another. A table of the fastest reaction's rates takes each method's own fastest at each temperature. A star marks what is bound to the surface, and ·H a molecule or ligand that has taken up a hydrogen.", "rates": {"about": "Rates are by transition-state theory, from each named method's energies on r²SCAN+rVV10's structures, with a value for each temperature. The spread is the range of the methods' logarithms. rev-vdW-DF2 and optB88-vdW are close kin, so their agreement shows little. Gases are ideal, with their translation, rigid rotation, symmetry number and spin. Calculated vibrations are r²SCAN+rVV10's harmonic ones, of the whole molecule and of the surface's light atoms that it engages. A small imaginary one counts as real, and any under 50 cm⁻¹ is raised to that. Estimated vibrations come from a rule of ours, which turns a gas's rigid motions into soft vibrations and is fitted to calculated ones, so their prefactors are only typical ones. On 919 calculated states, most of them outside that fit, it misses the free energy's thermal part by 12% on average (about 13-fold in a rate at 280 °C), and by far more with bulky ligands, so it's shifted to match a like calculated state where there is one. Where H₂ meets a precursor's fragment, the estimate for a top or an added product is instead the median of the like calculated ones, which misses those by 7% on average. Every site is taken to cover 0.2 nm², to match the calculated one, to ignore its neighbours and to trap each molecule that strikes it while it's empty. Desorption follows from that by detailed balance. “At once” marks a constant over kT/h, about 10¹³ s⁻¹, where this theory fails and no spread is given. A reaction's rate is how fast an unreacted site is converted for good, if that were its only reaction. A product can fall back until its by-product leaves, or until a further step uses it up, which is assumed to take a second. Only the time that a site spends unreacted is counted, so a rate can exceed that step's. The rate includes the wait for a molecule, so it can't exceed the collisions, and methods that all reach that limit may still differ on the barrier. Tunnelling, other conformers and a weakly bound molecule's free gliding are left out, so the spread isn't the whole error. These are single steps on an ideal face, and not rates of growth.", "celsius": [250, 400, 550], "pressures_Pa": {"precursor": 10, "co-reactant": 100}}, "surfaces": {"oxidised TiN": {"is": "TiN(111), with a full layer of O in the places of the next N, and H on one O in three", "note": "The full, ordered layer is an idealised ending.", "work_function_eV": {"r²SCAN+rVV10": 3.53}}, "SiO₂": {"is": "amorphous SiO₂ with 4.1 OH per nm²", "note": "This is one patch of 1.5 nm² of one glass, whose sites differ from each other and from other patches'. It has strained small rings, and hollows about 5 Å deep.", "slab's_band_edges_from_the_vacuum_eV": {"r²SCAN+rVV10": {"highest_filled": -8.15, "lowest_empty": -1.93}, "HSE06-D3(BJ)": {"highest_filled": -9.09, "lowest_empty": -1.75}}}}, "precursor_on_the_clean_surfaces": {"oxidised TiN": {"cell": "0.93 nm², 112 atoms before the gas, 3×3 k-points and 540 eV", "doubts": ["Some of these results are doubtful; see the notes after them."], "whole_molecule": {"held_by": "its charge, as an ion, with 3 hydrogen bonds between its Cl and the face's H", "shortest_distances_Å": {"its Cl to the face's H": 1.94}, "its_most_stretched_bond": "Mo–Cl, by 5%", "bader_charge_of_the_bound_molecule_e": -0.73, "binding_energy_eV": {"r²SCAN+rVV10": -2.25, "rev-vdW-DF2": -1.77, "optB88-vdW": -2.0, "spread": "0.48 eV (21%)"}, "vibrations": "calculated", "desorption": {"log10_prefactor_per_second_at_400_C": 17.5, "log10_rate_constant_per_second": {"r²SCAN+rVV10": [-3.7, 1.1, 4.0], "rev-vdW-DF2": [1.0, 4.7, 7.0], "optB88-vdW": [-1.2, 3.0, 5.6], "spread": [4.7, 3.6, 3.0]}}}, "fastest_reaction_by_r²SCAN+rVV10_at_400_C": {"equation": "O–H* + MoOCl₄ → O–MoOCl₃* + HCl", "doubts": ["Some of these results are doubtful; see the notes after them."], "sort": "exchange of its Cl with the face's O–H", "lengths_at_its_top_Å": {"O–H, parting": 2.03, "H–Cl, forming": 1.3, "Mo–O, forming": 2.37}, "barrier_eV": {"rev-vdW-DF2": 0.86, "optB88-vdW": 0.83}, "top_eV": {"rev-vdW-DF2": -0.9, "optB88-vdW": -1.16}, "reaction_energy_with_the_by_product_in_the_gas_eV": {"r²SCAN+rVV10": -1.14, "rev-vdW-DF2": -0.74, "optB88-vdW": -0.93, "spread": "0.40 eV (35%)"}, "desorption_barrier_of_the_by_product_eV": {"r²SCAN+rVV10": 0.45, "rev-vdW-DF2": 0.43, "optB88-vdW": 0.48, "spread": "0.05 eV (11%)"}, "vibrations": "calculated and estimated", "log10_prefactor_per_second_at_400_C": 13.5, "notes_on_the_results": {"doubts": ["Another proposed path, which might be lower, came to nothing in DFT."]}}, "log10_rate_of_the_fastest_reaction_per_site_per_second": {"r²SCAN+rVV10": [4.1, 4.1, 4.1], "rev-vdW-DF2": [4.1, 4.1, 4.0], "optB88-vdW": [4.1, 4.1, 4.1], "spread": [0.0, 0.0, 0.1]}, "other_reactions": [{"equation": "O–H* + MoOCl₄ → O–MoCl₄(OH)*", "r²SCAN+rVV10": {"top_eV": -1.66, "reaction_energy_eV": -1.72}, "notes_on_the_results": {"doubts": ["At 400 °C its product mostly falls back."]}}], "notes_on_the_results": {"doubts": ["The bound molecule is an ion, with a Bader charge of -0.7 e and no bond to the face. Its periodic images repel it, so a lone one would bind more strongly."]}}, "SiO₂": {"cell": "1.45 nm², 101 atoms before the gas, 1×1 k-points and 540 eV", "whole_molecule": {"held_by": "1 bond between its Mo and the face's O and 1 hydrogen bond between its Cl and the face's H", "shortest_distances_Å": {"its Mo to the face's O": 2.42, "its Cl to the face's H": 2.36}, "its_most_stretched_bond": "Mo–Cl, by 4%", "bader_charge_of_the_bound_molecule_e": -0.02, "binding_energy_eV": {"r²SCAN+rVV10": -0.96, "rev-vdW-DF2": -0.78, "optB88-vdW": -0.95, "HSE06-D3(BJ)": -0.97, "ωB97M-V": -0.99, "spread": "0.21 eV (22%)"}, "vibrations": "calculated", "desorption": {"log10_prefactor_per_second_at_400_C": 17.2, "log10_rate_constant_per_second": {"r²SCAN+rVV10": [9.2, 11.0, 12.1], "rev-vdW-DF2": [10.9, 12.3, 13.2], "optB88-vdW": [9.3, 11.0, 12.1], "HSE06-D3(BJ)": [9.0, 10.9, 12.0], "ωB97M-V": [8.9, 10.7, 11.9], "spread": [2.0, 1.6, 1.3]}}}, "fastest_reaction_by_r²SCAN+rVV10_at_400_C": {"equation": "O–H* + MoOCl₄ → O–MoOCl₃* + HCl", "doubts": ["Some of these results are doubtful; see the notes after them."], "sort": "exchange of its Cl with the face's O–H", "lengths_at_its_top_Å": {"O–Mo, forming": 3.18}, "barrier_eV": {"r²SCAN+rVV10": 0.66, "rev-vdW-DF2": 0.58, "optB88-vdW": 0.61, "HSE06-D3(BJ)": 0.63, "ωB97M-V": 0.68, "spread": "0.10 eV (15%)"}, "top_eV": {"r²SCAN+rVV10": -0.3, "rev-vdW-DF2": -0.2, "optB88-vdW": -0.33, "HSE06-D3(BJ)": -0.34, "ωB97M-V": -0.31, "spread": "0.14 eV (47%)"}, "reaction_energy_with_the_by_product_in_the_gas_eV": {"r²SCAN+rVV10": 0.03, "rev-vdW-DF2": 0.08, "optB88-vdW": -0.03, "HSE06-D3(BJ)": -0.04, "ωB97M-V": -0.06, "spread": "0.14 eV"}, "the_same_with_the_product_settled_to_a_lower_form_which_the_rates_do_not_use_eV": {"r²SCAN+rVV10": -0.5, "rev-vdW-DF2": -0.35, "optB88-vdW": -0.5, "HSE06-D3(BJ)": -0.54, "ωB97M-V": -0.63, "spread": "0.28 eV (56%)"}, "desorption_barrier_of_the_by_product_eV": {"r²SCAN+rVV10": 0.5, "rev-vdW-DF2": 0.4, "optB88-vdW": 0.44, "HSE06-D3(BJ)": 0.42, "ωB97M-V": 0.36, "spread": "0.14 eV (28%)"}, "vibrations": "calculated", "log10_prefactor_per_second_at_400_C": 13.0, "notes_on_the_results": {"doubts": ["Its top is that of an earlier step, on the one way that DFT traced back from its path's start, and another way might be lower."]}}, "log10_rate_of_the_fastest_reaction_per_site_per_second": {"r²SCAN+rVV10": [1.4, 1.0, 0.8], "rev-vdW-DF2": [0.5, 0.3, 0.2], "optB88-vdW": [1.8, 1.3, 1.0], "HSE06-D3(BJ)": [1.9, 1.4, 1.1], "ωB97M-V": [1.6, 1.1, 0.9], "spread": [1.4, 1.1, 0.9]}, "other_reactions": [{"equation": "O–H* + MoOCl₄ → O–MoCl₄(OH)*", "doubts": ["Some of these results are doubtful; see the notes after them."], "r²SCAN+rVV10": {"top_eV": -0.11, "reaction_energy_eV": -0.13}, "notes_on_the_results": {"doubts": ["At 400 °C its product mostly falls back.", "Its product is only a shoulder just past the saddle, and no settled form of it was found."]}}]}}, "co_reactant_on_the_clean_surface": {"oxidised TiN": {"cell": "0.93 nm², 112 atoms before the gas, 3×3 k-points and 540 eV", "whole_molecule": {"held_by": "no bond or hydrogen bond, going by distances", "shortest_distances_Å": {"its H to the face's H": 2.23}, "bader_charge_of_the_bound_molecule_e": 0.0, "binding_energy_eV": {"r²SCAN+rVV10": -0.08, "rev-vdW-DF2": -0.08, "optB88-vdW": -0.1, "spread": "0.02 eV"}, "vibrations": "calculated", "desorption": {"log10_prefactor_per_second_at_400_C": 12.5, "log10_rate_constant_per_second": {"r²SCAN+rVV10": [12.8, 12.8, 12.7], "rev-vdW-DF2": [12.8, 12.8, 12.7], "optB88-vdW": [12.6, 12.6, 12.6], "spread": [0.2, 0.2, 0.1]}}}, "fastest_reaction_by_r²SCAN+rVV10_at_400_C": {"equation": "OH* + H₂ → H* + H₂O", "sort": "condensation of its H–H with the face's O–H group", "lengths_at_its_top_Å": {"H–H, parting": 1.14, "H–O, forming": 1.04, "Ti–H, forming": 1.76}, "barrier_eV": {"r²SCAN+rVV10": 2.64, "rev-vdW-DF2": 2.62, "optB88-vdW": 2.71, "spread": "0.09 eV (3%)"}, "top_eV": {"r²SCAN+rVV10": 2.56, "rev-vdW-DF2": 2.54, "optB88-vdW": 2.6, "spread": "0.06 eV (2%)"}, "reaction_energy_with_the_by_product_in_the_gas_eV": {"r²SCAN+rVV10": 1.66, "rev-vdW-DF2": 1.53, "optB88-vdW": 1.62, "spread": "0.13 eV (8%)"}, "desorption_barrier_of_the_by_product_eV": {"r²SCAN+rVV10": 0.65, "rev-vdW-DF2": 0.59, "optB88-vdW": 0.62, "spread": "0.06 eV (9%)"}, "vibrations": "calculated", "log10_prefactor_per_second_at_400_C": 10.4}, "log10_rate_of_the_fastest_reaction_per_site_per_second": {"r²SCAN+rVV10": [-21.6, -16.0, -12.4], "rev-vdW-DF2": [-21.4, -15.8, -12.2], "optB88-vdW": [-22.0, -16.3, -12.6], "spread": [0.6, 0.5, 0.4]}, "other_reactions": [{"equation": "H₂ → H* + H*", "r²SCAN+rVV10": {"top_eV": 2.7, "reaction_energy_eV": 1.2}, "notes_on_the_results": {"doubts": ["At 400 °C its product mostly falls back."]}}]}}, "co_reactant_on_what_the_precursor_leaves_at_250_C": {"oxidised TiN": {"the_fragment": "It's the product of O–H* + MoOCl₄ → O–MoOCl₃* + HCl. The fragment is taken as given. By r²SCAN+rVV10 at 250 °C and 10 Pa it forms at 10^4.1 s⁻¹ for each site. That first reaction has doubts of its own. An atom that is called the face's may be the fragment's.", "cell": "0.93 nm², 116 atoms before the gas, 3×3 k-points and 540 eV", "whole_molecule": {"held_by": "no bond or hydrogen bond, going by distances", "shortest_distances_Å": {"its H to the face's O": 2.6}, "bader_charge_of_the_bound_molecule_e": 0.0, "binding_energy_eV": {"r²SCAN+rVV10": -0.09, "rev-vdW-DF2": -0.08, "optB88-vdW": -0.12, "spread": "0.04 eV"}, "vibrations": "calculated", "desorption": {"log10_prefactor_per_second_at_400_C": 12.5, "log10_rate_constant_per_second": {"r²SCAN+rVV10": [12.8, 12.7, 12.7], "rev-vdW-DF2": [12.8, 12.8, 12.7], "optB88-vdW": [12.5, 12.5, 12.5], "spread": [0.3, 0.3, 0.2]}}}, "fastest_reaction_by_r²SCAN+rVV10_at_400_C": {"equation": "MoOCl₃* + H₂ → MoHOCl₂* + HCl", "sort": "transfer of its hydrogen to the fragment's Cl", "lengths_at_its_top_Å": {"H–H, parting": 1.01, "H–Cl, forming": 1.56, "Mo–H, forming": 1.81}, "barrier_eV": {"r²SCAN+rVV10": 1.03, "rev-vdW-DF2": 1.05, "optB88-vdW": 1.12, "spread": "0.09 eV (9%)"}, "top_eV": {"r²SCAN+rVV10": 0.94, "rev-vdW-DF2": 0.97, "optB88-vdW": 1.0, "spread": "0.06 eV (6%)"}, "reaction_energy_with_the_by_product_in_the_gas_eV": {"r²SCAN+rVV10": 0.9, "optB88-vdW": 0.95}, "desorption_barrier_of_the_by_product_eV": {"r²SCAN+rVV10": 0.49, "rev-vdW-DF2": 0.43, "optB88-vdW": 0.48, "spread": "0.06 eV (12%)"}, "vibrations": "calculated", "log10_prefactor_per_second_at_400_C": 10.0}, "log10_rate_of_the_fastest_reaction_per_site_per_second": {"r²SCAN+rVV10": [-5.8, -3.8, -2.5], "rev-vdW-DF2": [-6.1, -4.0, -2.7], "optB88-vdW": [-6.4, -4.2, -2.9], "spread": [0.6, 0.4, 0.4]}, "other_reactions": [{"equation": "MoOCl₃* + H₂ → MoHCl₃(OH)*", "doubts": ["Some of these results are doubtful; see the notes after them."], "r²SCAN+rVV10": {"top_eV": 1.16, "reaction_energy_eV": -0.14}, "notes_on_the_results": {"doubts": ["At 400 °C its product mostly falls back.", "Its reaction energy is that of a lower form of the product, to which no way was calculated."]}}]}, "SiO₂": {"the_fragment": "It's the product of O–H* + MoOCl₄ → O–MoOCl₃* + HCl. The fragment is taken as given. By r²SCAN+rVV10 at 250 °C and 10 Pa it forms at 10^1.4 s⁻¹ for each site. That first reaction has doubts of its own. An atom that is called the face's may be the fragment's.", "cell": "1.45 nm², 105 atoms before the gas, 1×1 k-points and 540 eV", "whole_molecule": {"held_by": "no bond or hydrogen bond, going by distances", "shortest_distances_Å": {"its H to the face's Cl": 3.47}, "bader_charge_of_the_bound_molecule_e": 0.0, "binding_energy_eV": {"r²SCAN+rVV10": -0.02, "rev-vdW-DF2": -0.02, "optB88-vdW": -0.03, "HSE06-D3(BJ)": -0.04, "ωB97M-V": -0.03, "spread": "0.02 eV"}, "vibrations": "calculated", "desorption": {"log10_prefactor_per_second_at_400_C": 11.1, "log10_rate_constant_per_second": {"r²SCAN+rVV10": [12.0, 11.8, 11.6], "rev-vdW-DF2": [11.9, 11.8, 11.6], "optB88-vdW": [11.9, 11.7, 11.6], "HSE06-D3(BJ)": [11.8, 11.7, 11.5], "ωB97M-V": [11.9, 11.7, 11.6], "spread": [0.2, 0.1, 0.1]}}}, "fastest_reaction_by_r²SCAN+rVV10_at_400_C": {"equation": "MoOCl₃* + H₂ → MoHOCl₂* + HCl", "sort": "transfer of its hydrogen to the fragment's Cl", "lengths_at_its_top_Å": {"H–H, parting": 0.79, "H–Cl, forming": 2.05, "Mo–H, forming": 2.06}, "barrier_eV": {"r²SCAN+rVV10": 1.24, "rev-vdW-DF2": 1.26, "optB88-vdW": 1.28, "HSE06-D3(BJ)": 1.26, "ωB97M-V": 1.21, "spread": "0.07 eV (6%)"}, "top_eV": {"r²SCAN+rVV10": 1.21, "rev-vdW-DF2": 1.24, "optB88-vdW": 1.25, "HSE06-D3(BJ)": 1.22, "ωB97M-V": 1.18, "spread": "0.07 eV (6%)"}, "reaction_energy_with_the_by_product_in_the_gas_eV": {"r²SCAN+rVV10": 1.04, "rev-vdW-DF2": 1.02, "optB88-vdW": 1.09, "HSE06-D3(BJ)": 0.84, "ωB97M-V": 0.74, "spread": "0.35 eV (34%)"}, "desorption_barrier_of_the_by_product_eV": {"r²SCAN+rVV10": 0.39, "rev-vdW-DF2": 0.35, "optB88-vdW": 0.45, "HSE06-D3(BJ)": 0.42, "ωB97M-V": 0.39, "spread": "0.10 eV (26%)"}, "vibrations": "calculated", "log10_prefactor_per_second_at_400_C": 8.9}, "log10_rate_of_the_fastest_reaction_per_site_per_second": {"r²SCAN+rVV10": [-8.8, -6.0, -4.2], "rev-vdW-DF2": [-9.0, -6.2, -4.3], "optB88-vdW": [-9.1, -6.2, -4.4], "HSE06-D3(BJ)": [-8.8, -6.0, -4.2], "ωB97M-V": [-8.5, -5.8, -4.0], "spread": [0.6, 0.4, 0.4]}, "other_reactions": [{"equation": "MoOCl₃* + H₂ → MoHCl₃(OH)*", "r²SCAN+rVV10": {"top_eV": 2.19, "reaction_energy_eV": 1.09}, "notes_on_the_results": {"doubts": ["At 400 °C its product mostly falls back."]}}]}}, "comparison": {"about": "These are calculated steps on ideal slabs, and no forecast of whether or where a film grows, even where the methods agree. A rule that we built on such steps called 22 of 50 published cases of selective deposition rightly (44%), where always saying “no selectivity” gets 25. What follows comes from the same states as the rates above. The precursor's uptake is how often an empty site gains it for at least a second. Where the bound molecule stays that long, every collision is assumed to count, less any that a calculated saddle before that state turns back. Otherwise it's the collisions times the chance of its likeliest reaction that leaves its central atom there. It has a range where a product can fall back or carry that atom off, or where the whole molecule, if it ignored its neighbours, would fill most sites but leaves within a second, as the further step that uses that state up takes a second or no time. Where r²SCAN+rVV10 has a by-product leave within that second, its calculated exit is the further step, and gives no range.", "log10_of_the_precursor's_uptake_on_oxidised TiN_over_that_on_SiO₂": {"r²SCAN+rVV10": [2.7, 3.1, 3.3], "rev-vdW-DF2": [3.6, 3.8, 3.8], "optB88-vdW": [2.4, 2.8, 3.0], "spread": [1.2, 1.0, 0.8]}, "at_400_C": "By r²SCAN+rVV10, on oxidised TiN the precursor is taken up by reacting (O–H* + MoOCl₄ → O–MoOCl₃* + HCl), at about 10^4 s⁻¹. On SiO₂ the precursor is taken up by reacting (O–H* + MoOCl₄ → O–MoOCl₃* + HCl), at about 10^1 s⁻¹. On SiO₂ that reaction may have an easier way than the one that is given, so the rate may be too low. Its calculated uptake is at least tenfold faster on oxidised TiN by all 3 methods. It's over 1 s⁻¹ on both by all 3 methods."}, "run_times": {"about": "Measured hours of all the calculations that this pair draws on, most of which other records share. A card is a GPU.", "programs": ["dft", "dft", "PET-MAD-S 1.6.0", "simple-dftd3 1.7"], "r²SCAN+rVV10": {"core_hours": 1880.34}, "rev-vdW-DF2": {"core_hours": 109.02}, "optB88-vdW": {"core_hours": 112.02}, "HSE06-D3(BJ)": {"core_hours": 8.16, "card_hours": 0.06}, "ωB97M-V": {"core_hours": 15.48, "card_hours": 0.13}, "searches, and other runs": {"core_hours": 264.11, "card_hours": 0.1}}}